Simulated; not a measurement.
{"formula": "Na3NpTi2S6", "space_group": "C2/m", "property": "Mössbauer parameters", "of": {"nucleus": "237Np"}, "method": {"name": "r²SCAN", "program": "dft", "known_error": "In our tests its isomer shifts missed 6 measured ones by 6 mm/s on average, of a range of 92."}, "notes": ["The parameters are for atoms at rest. They are calculated with harder PAW data than usual. Velocities are for the γ ray of 59.54 keV. The coupling is eQVzz, for the ground level's tabulated quadrupole moment Q of +3886 mb (Stone, IAEA, INDC(NDS)-0833, 2021).", "The isomer shift is against NpAl₂, from the density at the nucleus by a straight line that is fitted to the measured shifts of 6 sites. So few sites, of which only one is in a metal, make the known error itself unsure. The one of Np(VI) was missed by 16 mm/s when it was left out of the fit. We haven't compared this nucleus's calculated couplings with measured ones.", "Spin–orbit coupling is left out, which can move the gradients at and beside Np. In our tests it moved some heavy elements' by next to nothing, and Bi's in Bi₂Se₃ by over half.", "The gradients are those of the magnetic state, whose order, uneven filling of the orbitals or slight distortion can give a site a gradient or an asymmetry that the structure's symmetry forbids.", "The remaining notes are on the crystal's structure and ground state.", "A partly filled 5f shell has several states in r²SCAN, and a calculation can end in one that is up to 0.1 eV per atom above the lowest, with another gap and another ranking of the magnetic orders.", "The ground state's moments on neptunium are the spins alone, without the orbital moments that spin–orbit coupling brings. The real moments on neptunium, and their order, may be quite different, or they may vanish.", "r²SCAN puts the filled 5f levels of neptunium too high and the empty ones too low, which can close a gap, and then makes its magnetic order unreliable.", "Without a U, r²SCAN can turn an insulating sulfide or selenide with moments into a metal, as r²SCAN did GaV₄S₈ in our tests, though most such metals had no gap in HSE06 either.", "r²SCAN can give a metal moments that are too large, or that the real one lacks, and can choose the wrong order."], "caution": "The crystal's structure or ground state is in some doubt; see the notes after the results.", "structure": {"cell": {"a": 6.504, "b": 11.298, "c": 6.957, "beta": 108.37}, "sites": [["Na", "2a", 0, 0, 0], ["Na", "4g", 0, 0.3379, 0], ["Np", "2d", 0, 0.5, 0.5], ["Ti", "4h", 0, 0.1684, 0.5], ["S", "4i", 0.215, 0, 0.7168], ["S", "8j", 0.2521, 0.3216, 0.7177]], "relaxed_in": "r²SCAN", "starting_structure": "a calculated one from the Alexandria database"}, "values": {"sites": {"Np": {"isomer_shift_mm_per_s": 7, "quadrupole_coupling_mm_per_s": null}}}, "ground_state": {"method": "r²SCAN", "program": "dft", "energy_above_hull_meV_per_atom": 32, "magnetic_order": "ferromagnetic", "kind_of_order_is_decided_in_this_method": false}, "notes_on_the_results": {"notes": ["At Np the calculation gives a quadrupole coupling eQVzz of +24.39 mm/s, from Vzz = +12.5 at 58° to its shortest bond (to S) and η = 0.10, with Vzz in 10²¹ V/m².", "No quadrupole coupling is given as a value, since the f shell may be partly filled, and this calculation can't be relied on for which of its orbitals are filled.", "No hyperfine field is given, since at Np it usually comes mostly from the 5f electrons' orbital moment, which needs spin–orbit coupling.", "The remaining notes are on the crystal's structure and ground state.", "The magnetic order is undecided, since the lowest states are too close to rank with confidence."]}, "run_times": {"this_property": ["r²SCAN single point with electric field gradients, 2 runs (12 atoms, spin-polarised, 800 eV cutoff): 2.6 min (448 k-points) and 4.8 min (900 k-points) on 16 vCPUs."]}}